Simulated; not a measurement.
{"formula": "SmRhSi3", "space_group": "I4mm", "property": "electric field gradients and quadrupole couplings", "method": {"name": "r²SCAN", "program": "our DFT code", "known_error": "In our tests on 74 crystals, 83 quadrupole couplings of various elements lay typically 10% from the measured ones, and within 25% four times in five, though small ones can be far off."}, "notes": ["The gradients are for atoms at rest. Vzz is the tensor's principal value of largest size. A site's number counts its element's sites in the structure's order.", "In our tests on five metals of lanthanides with 4f in the core, each relaxed in both codes, our DFT code's and VASP's gradients at atoms other than the lanthanide and Pt differed by up to a quarter, and small ones and their asymmetries by more.", "The remaining notes are on the crystal's structure and ground state.", "Sm is calculated as trivalent, with its 4f electrons held in the core, so their moment and levels are left out. Its PAW file is pslibrary's, regenerated with an added f projector that was set by agreement with VASP."], "caution": "Some of these results are doubtful; see the notes after them.", "structure": {"cell": {"a": 4.197, "c": 9.775}, "sites": [["Sm", "2a", 0, 0, 0], ["Rh", "2a", 0, 0, 0.3454], ["Si", "2a", 0, 0, 0.5849], ["Si", "4b", 0, 0.5, 0.2357]], "relaxed_in": "r²SCAN", "starting_structure": "a calculated one from the Materials Project"}, "values": {"sites": {"Sm": {"Vzz_1e21_V_per_m2": null}, "Rh": {"Vzz_1e21_V_per_m2": -3.36, "asymmetry": 0.0, "Vzz_axis": "along c (towards a neighbouring Si)"}, "Si1": {"Vzz_1e21_V_per_m2": -3.66, "asymmetry": 0.0}, "Si2": {"Vzz_1e21_V_per_m2": 5.38, "asymmetry": 0.01}}}, "ground_state": {"method": "r²SCAN", "program": "our DFT code", "energy_above_hull_meV_per_atom": 0, "magnetic_order_without_4f_moments": "none"}, "notes_on_the_results": {"notes": ["In 10²¹ V/m², Vzz comes out as +3.14 (asymmetry 0.00) at Sm. That isn't given as a value, since the 4f electrons are frozen as a round shell, which leaves out their own gradient.", "By Löwdin's projections, Rh's d orbitals hold 8.43 electrons, and dxy + dx²−y² − (dxz + dyz)/2 − dz² is −0.02, with z along the axis of Vzz. These counts move charge from anions to cations, so they compare only between sites with like neighbours, and to about 0.03 electron. A positive imbalance makes Vzz more positive, but uneven p orbitals, which aren't counted, often outweigh it.", "At Si1 and Si2, a coarser mesh of k-points may change the gradient by up to a quarter, or by 0.04 × 10²¹ V/m² where it is small."]}, "run_times": {"this_property": ["Our DFT code, r²SCAN single point with electric field gradients, 2 runs (5 atoms): 18 s (2,025 k-points) and 32 s (4,800 k-points) on 4 vCPUs (AMD EPYC).", "Our DFT code, r²SCAN single point (5 atoms, 1,125 k-points): 12 s on 4 vCPUs (AMD EPYC).", "Together these used 4.1 vCPU-minutes."]}}